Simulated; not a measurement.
{"layers_of": "F", "formula": "F", "series": "Only the coverage changes.", "face": "Ir(111)", "about": "Part of a network of reactions for the thermal atomic layer deposition of Ir on itself. The slab was cut from the crystal at rev-vdW-DF2's lattice (a = 3.859 Å), and is 11.1 Å thick, with its lowest 67% of atoms held. In rev-vdW-DF2's tests of this slab with Cl, CO and an adatom, a finer k-mesh than the energies' moved an energy of adsorption by up to 0.02 eV (1.0%), a wider cell (where the site was the same) by 0.05 eV (2.3%), and more held layers by 0.06 eV (2.9%), where the percentages are of those energies' mean size.", "method": "Plane-wave PAW DFT in our DFT code. rev-vdW-DF2 made the structures and vibrations, from starts that learned potentials proposed, and r²SCAN+rVV10, optB88-vdW and RPBE are single points on those structures. optB88-vdW is close kin to rev-vdW-DF2, so their agreement shows little. RPBE has no dispersion, so it binds large fragments too weakly, to the slab and to each other. A star marks what is adsorbed. Energies are electronic, with no zero-point energy unless they say so. PET-MAD ran with D3 dispersion. The slab is Ir96, with its lowest 64 atoms held, in a cell of 1.03 nm² by 27.5 Å, with a dipole correction. Its k-mesh is 2×2 shifted for structures and 3×3 shifted for energies, which are extrapolated from a Gaussian smearing of 0.2 eV. Each energy had a search for lower electronic states. rev-vdW-DF2's also tested for a magnet, and the other methods have spin only where it found one. Each layer is the lowest that was found with every copy whole and touching the slab, and with no atom of the slab over about 1.8 Å from its site. It has to repeat with the cell, so an order that doesn't fit is missed. Copies may not come within bonding distance, of about 1.25 single bonds, except by metal, Si or B atoms, or as bare P. Nothing here tests a layer against breaking up, or against a compound of the film.", "known_errors": ["Against 9 binding energies of H, O and small molecules on Ru, Rh and Ir, derived from measurements, the mean absolute error was 0.33 eV (29% of the mean size) in rev-vdW-DF2, 0.49 (43%) in r²SCAN+rVV10, 0.33 (29%) in optB88-vdW and 0.29 (25%) in RPBE. In rev-vdW-DF2, all of them were too strong. RPBE's error is mostly that of NH₃ and two alkanes, which it binds too weakly or not at all. In rev-vdW-DF2, 7 differences between them of over 0.2 eV (0.61 on average) were 25% off, and 100% had the right sign. So rev-vdW-DF2 missed our pass mark (0.2 eV and 25%, with differences under 50% off and 85% right in sign). Trends between faces are barely tested. No measured case had a halogen, a precursor or a large ligand, or was on Mo or a compound.", "Against the 7 densest layers seen in vacuum on Ru and Rh, the mean absolute error was 0.10 of a layer (17% of the mean size) in rev-vdW-DF2, 0.14 (23%) in r²SCAN+rVV10, 0.10 (17%) in optB88-vdW and 0.08 (14%) in RPBE. Ours end where one more molecule binds by under 30 kT, partly at assumed temperatures, and Cl's and Br's were 56% and 31% too dense in rev-vdW-DF2, though slow sticking may limit the measured ones. Against 2 measured falls of binding with coverage on Ru, the mean absolute error was 0.18 eV (41% of the mean size) in rev-vdW-DF2, 0.15 (34%) in r²SCAN+rVV10, 0.18 (40%) in optB88-vdW and 0.07 (16%) in RPBE. So rev-vdW-DF2 met our pass mark (20% in the layers, and 0.2 eV and 50% in the falls). No measured case was of a large ligand, or on Mo or a compound.", "For 42 random fragments and faces, a search twice as long from another seed differed by 0.010 eV a copy on average over 216 counts (4% of their mean change with coverage), and 0.24 at worst, where no atom of the slab had moved by over 0.8 Å. Where one had, it was 0.037 eV a copy on average over 69 counts (11% of their mean change with coverage), and 0.23 at worst.", "In 54 random cases with no spin in the narrower cells, VASP's r²SCAN+rVV10 gave the changes in a copy's mean energy with coverage within 0.011 eV of this program's on average (2.4% of their mean size), and 0.05 eV at worst."], "search": "At each count the learned potential PET-MAD began 64 to 80 relaxations, of ordered and random arrangements and of changes to the lowest. Another learned potential also ranked the lowest, with short anneals. DFT relaxed up to 4 of each count, and a lower one may exist.", "reaction": "½ F2(g) → F*", "how_to_read": "A further copy's energy is the mean for those added since the row before. Structures have z from the clean slab's highest atom. Only the last listed copy vibrates, with everything else still, and it needn't be a typical one.", "clean_face_in_rev-vdW-DF2": {"sides_Å": [[10.91, 0.0], [-5.46, 9.45]], "repeats_of_its_smallest_cell": 16, "work_function_eV": 5.75, "highest_atoms_Å": "Ir 0.00 0.00 -2.18; Ir -1.36 2.36 -2.18; Ir -2.72 4.72 -2.18; Ir -4.09 7.09 -2.18; Ir 2.73 0.00 -2.18; Ir 1.37 2.36 -2.18; Ir 0.00 4.72 -2.18; Ir -1.36 7.09 -2.18; Ir 5.46 0.00 -2.18; Ir 4.10 2.36 -2.18; Ir 2.73 4.72 -2.18; Ir 1.37 7.09 -2.18; Ir 8.19 0.00 -2.18; Ir 6.83 2.36 -2.18; Ir 5.46 4.72 -2.18; Ir 4.10 7.09 -2.18; Ir 0.01 1.57 0.00; Ir -1.35 3.93 0.00; Ir -2.72 6.29 0.00; Ir -4.08 8.66 0.00; Ir 2.74 1.57 0.00; Ir 1.38 3.93 0.00; Ir 0.01 6.29 0.00; Ir -1.35 8.66 0.00; Ir 5.47 1.57 0.00; Ir 4.11 3.93 0.00; Ir 2.74 6.29 0.00; Ir 1.38 8.66 0.00; Ir 8.20 1.57 0.00; Ir 6.83 3.93 0.00; Ir 5.47 6.29 0.00; Ir 4.11 8.66 0.00"}, "layers": [{"copies": 1, "per_nm²": 1.0, "each_further_copy_eV": {"rev-vdW-DF2": -2.46, "r²SCAN+rVV10": -2.66, "optB88-vdW": -2.5, "RPBE": -2.2, "range": "0.46 eV, 19% of their mean size (0.20 eV without RPBE)", "signs": "agree"}, "in_rev-vdW-DF2": {"copies_by_their_bonds": {"F to 1 Ir": 1}, "bonds_to_the_slab_Å": {"F–Ir": "1.96"}, "mean_bader_charge_e": -0.57, "work_function_eV": 6.08, "largest_move_of_a_slab_atom_Å": 0.07, "the_last_copy's_wavenumbers_cm-1": "106 107 497", "structure_Å": "F -4.07 8.65 2.03"}}, {"copies": 4, "per_nm²": 3.9, "each_further_copy_eV": {"rev-vdW-DF2": -2.46, "r²SCAN+rVV10": -2.67, "optB88-vdW": -2.49, "RPBE": -2.15, "range": "0.52 eV, 21% of their mean size (0.21 eV without RPBE)", "signs": "agree"}, "mean_of_all_copies_eV": {"rev-vdW-DF2": -2.46, "r²SCAN+rVV10": -2.67, "optB88-vdW": -2.49, "RPBE": -2.16}, "in_rev-vdW-DF2": {"copies_by_their_bonds": {"F to 1 Ir": 4}, "bonds_to_the_slab_Å": {"F–Ir": "1.92 to 1.93"}, "to_the_nearest_other_copy_Å": "2.88", "mean_bader_charge_e": -0.51, "work_function_eV": 6.85, "largest_move_of_a_slab_atom_Å": 0.09, "the_last_copy's_wavenumbers_cm-1": "120 138 528", "structure_Å": "F 2.64 1.51 1.98; F 4.04 4.03 1.97; F 5.52 1.46 1.97; F 6.93 3.98 1.98"}}, {"copies": 6, "per_nm²": 5.8, "each_further_copy_eV": {"rev-vdW-DF2": -2.4, "r²SCAN+rVV10": -2.61, "optB88-vdW": -2.43, "RPBE": -2.08, "range": "0.53 eV, 22% of their mean size (0.21 eV without RPBE)", "signs": "agree"}, "mean_of_all_copies_eV": {"rev-vdW-DF2": -2.44, "r²SCAN+rVV10": -2.65, "optB88-vdW": -2.47, "RPBE": -2.13}, "in_rev-vdW-DF2": {"copies_by_their_bonds": {"F to 1 Ir": 6}, "bonds_to_the_slab_Å": {"F–Ir": "1.91 to 1.93"}, "to_the_nearest_other_copy_Å": "2.81 to 2.83", "mean_bader_charge_e": -0.5, "work_function_eV": 7.3, "largest_move_of_a_slab_atom_Å": 0.09, "the_last_copy's_wavenumbers_cm-1": "117 139 532", "structure_Å": "F -2.76 6.18 1.96; F 0.11 6.22 1.97; F -4.15 8.62 1.95; F 2.80 1.68 1.96; F -1.25 8.70 1.96; F -0.08 1.64 1.97"}}, {"copies": 8, "per_nm²": 7.8, "each_further_copy_eV": {"rev-vdW-DF2": -2.46, "r²SCAN+rVV10": -2.67, "optB88-vdW": -2.48, "RPBE": -2.08, "range": "0.59 eV, 24% of their mean size (0.21 eV without RPBE)", "signs": "agree"}, "mean_of_all_copies_eV": {"rev-vdW-DF2": -2.44, "r²SCAN+rVV10": -2.65, "optB88-vdW": -2.47, "RPBE": -2.12}, "in_rev-vdW-DF2": {"copies_by_their_bonds": {"F to 1 Ir": 8}, "bonds_to_the_slab_Å": {"F–Ir": "1.91"}, "to_the_nearest_other_copy_Å": "2.73", "mean_bader_charge_e": -0.48, "work_function_eV": 7.64, "largest_move_of_a_slab_atom_Å": 0.07, "the_last_copy's_wavenumbers_cm-1": "138 185 558", "structure_Å": "F 5.37 1.62 1.94; F -1.45 8.71 1.94; F -2.81 6.35 1.94; F 6.74 3.99 1.94; F 8.27 1.53 1.93; F 1.45 8.61 1.93; F 0.09 6.25 1.93; F -1.28 3.89 1.93"}}, {"copies": 10, "per_nm²": 9.7, "each_further_copy_eV": {"rev-vdW-DF2": -2.34, "r²SCAN+rVV10": -2.54, "optB88-vdW": -2.36, "RPBE": -1.98, "range": "0.56 eV, 24% of their mean size (0.20 eV without RPBE)", "signs": "agree"}, "mean_of_all_copies_eV": {"rev-vdW-DF2": -2.42, "r²SCAN+rVV10": -2.63, "optB88-vdW": -2.45, "RPBE": -2.09}, "in_rev-vdW-DF2": {"copies_by_their_bonds": {"F to 1 Ir": 10}, "bonds_to_the_slab_Å": {"F–Ir": "1.89 to 1.91"}, "to_the_nearest_other_copy_Å": "2.72 to 2.82", "mean_bader_charge_e": -0.46, "work_function_eV": 8.0, "largest_move_of_a_slab_atom_Å": 0.09, "the_last_copy's_wavenumbers_cm-1": "183 184 584", "structure_Å": "F 2.65 1.52 1.94; F -1.44 8.60 1.94; F 8.29 1.52 1.93; F 0.01 6.30 1.91; F -1.36 3.94 1.91; F 1.37 3.93 1.92; F 4.10 4.03 1.94; F 1.46 8.60 1.93; F 6.84 4.03 1.94; F 5.47 1.57 1.93"}}, {"copies": 12, "per_nm²": 11.6, "each_further_copy_eV": {"rev-vdW-DF2": -2.38, "r²SCAN+rVV10": -2.59, "optB88-vdW": -2.39, "RPBE": -1.97, "range": "0.62 eV, 27% of their mean size (0.21 eV without RPBE)", "signs": "agree"}, "mean_of_all_copies_eV": {"rev-vdW-DF2": -2.42, "r²SCAN+rVV10": -2.62, "optB88-vdW": -2.44, "RPBE": -2.07}, "in_rev-vdW-DF2": {"copies_by_their_bonds": {"F to 1 Ir": 12}, "bonds_to_the_slab_Å": {"F–Ir": "1.89 to 1.91"}, "to_the_nearest_other_copy_Å": "2.70 to 2.75", "mean_bader_charge_e": -0.45, "work_function_eV": 8.29, "largest_move_of_a_slab_atom_Å": 0.09, "the_last_copy's_wavenumbers_cm-1": "166 204 576", "structure_Å": "F 1.38 4.04 1.92; F 6.83 3.94 1.90; F 2.76 1.54 1.91; F 5.47 1.45 1.92; F 4.01 8.60 1.92; F 8.17 1.53 1.91; F -4.04 8.65 1.91; F -1.33 3.97 1.91; F -2.62 6.36 1.92; F 0.01 1.57 1.91; F 5.42 6.30 1.91; F 4.07 3.97 1.91"}}, {"copies": 14, "per_nm²": 13.6, "each_further_copy_eV": {"rev-vdW-DF2": -2.34, "r²SCAN+rVV10": -2.54, "optB88-vdW": -2.37, "RPBE": -1.94, "range": "0.60 eV, 26% of their mean size (0.20 eV without RPBE)", "signs": "agree"}, "mean_of_all_copies_eV": {"rev-vdW-DF2": -2.41, "r²SCAN+rVV10": -2.61, "optB88-vdW": -2.43, "RPBE": -2.05}, "in_rev-vdW-DF2": {"copies_by_their_bonds": {"F to 1 Ir": 14}, "bonds_to_the_slab_Å": {"F–Ir": "1.89 to 1.91"}, "to_the_nearest_other_copy_Å": "2.68 to 2.74", "mean_bader_charge_e": -0.44, "work_function_eV": 8.56, "largest_move_of_a_slab_atom_Å": 0.07, "the_last_copy's_wavenumbers_cm-1": "167 207 577", "structure_Å": "F 1.40 3.98 1.91; F 6.82 3.93 1.90; F 2.75 1.57 1.90; F 5.49 1.53 1.90; F 4.01 8.60 1.92; F 0.12 6.36 1.92; F 8.18 1.53 1.91; F -4.09 8.66 1.91; F -1.35 3.94 1.90; F -1.30 8.66 1.91; F -2.71 6.30 1.90; F 0.01 1.57 1.90; F 5.42 6.30 1.90; F 4.08 3.97 1.90"}}, {"copies": 16, "per_nm²": 15.5, "each_further_copy_eV": {"rev-vdW-DF2": -2.41, "r²SCAN+rVV10": -2.61, "optB88-vdW": -2.42, "RPBE": -1.94, "range": "0.67 eV, 29% of their mean size (0.20 eV without RPBE)", "signs": "agree"}, "mean_of_all_copies_eV": {"rev-vdW-DF2": -2.41, "r²SCAN+rVV10": -2.61, "optB88-vdW": -2.43, "RPBE": -2.04}, "in_rev-vdW-DF2": {"copies_by_their_bonds": {"F to 1 Ir": 16}, "bonds_to_the_slab_Å": {"F–Ir": "1.89"}, "to_the_nearest_other_copy_Å": "2.73", "mean_bader_charge_e": -0.43, "work_function_eV": 8.76, "largest_move_of_a_slab_atom_Å": 0.04, "the_last_copy's_wavenumbers_cm-1": "202 202 587", "structure_Å": "F 1.37 3.93 1.89; F 6.83 3.93 1.89; F 4.10 3.93 1.89; F 2.74 1.57 1.89; F 0.01 6.30 1.89; F -1.36 3.93 1.89; F -4.08 8.66 1.89; F 8.20 1.57 1.89; F 4.10 8.66 1.89; F -2.72 6.30 1.89; F 1.37 8.66 1.89; F 5.47 6.30 1.89; F 0.01 1.57 1.89; F 2.74 6.30 1.89; F 5.47 1.57 1.89; F -1.36 8.66 1.89"}}, {"copies": 18, "per_nm²": 17.4, "each_further_copy_eV": {"rev-vdW-DF2": 0.92, "r²SCAN+rVV10": 0.57, "optB88-vdW": 0.92, "RPBE": 1.71, "range": "1.14 eV, 111% of their mean size (0.35 eV without RPBE)", "signs": "agree"}, "mean_of_all_copies_eV": {"rev-vdW-DF2": -2.04, "r²SCAN+rVV10": -2.26, "optB88-vdW": -2.06, "RPBE": -1.62}, "in_rev-vdW-DF2": {"copies_by_their_bonds": {"F to 1 Ir": 16, "F to 3 Ir": 2}, "bonds_to_the_slab_Å": {"F–Ir": "1.89 to 2.17"}, "to_the_nearest_other_copy_Å": "2.23 to 2.66", "mean_bader_charge_e": -0.43, "work_function_eV": 8.69, "largest_move_of_a_slab_atom_Å": 0.17, "the_last_copy_is_bonded": "F to 3 Ir", "the_last_copy's_wavenumbers_cm-1": "310 344 403", "structure_Å": "F 4.22 3.90 1.88; F 1.36 8.67 1.89; F -1.30 8.09 1.93; F 2.17 1.90 1.93; F -1.83 4.21 1.92; F 4.01 8.53 1.85; F 5.43 6.32 1.86; F 1.84 4.32 1.90; F -0.10 0.97 1.90; F -2.90 6.31 1.85; F 2.80 6.44 1.85; F 0.03 3.13 1.29; F -3.99 8.58 1.88; F 0.09 6.16 1.88; F 5.98 1.81 1.93; F 8.36 1.57 1.88; F 6.72 4.08 1.85; F 4.05 0.81 1.37"}}, {"copies": 22, "per_nm²": 21.3, "each_further_copy_eV": {"rev-vdW-DF2": 1.45, "r²SCAN+rVV10": 1.13, "optB88-vdW": 1.46, "RPBE": 2.25, "range": "1.12 eV, 71% of their mean size (0.33 eV without RPBE)", "signs": "agree"}, "mean_of_all_copies_eV": {"rev-vdW-DF2": -1.4, "r²SCAN+rVV10": -1.64, "optB88-vdW": -1.42, "RPBE": -0.92}, "in_rev-vdW-DF2": {"copies_by_their_bonds": {"F to 1 Ir": 16, "F to 2 Ir": 3, "F to 3 Ir": 3}, "bonds_to_the_slab_Å": {"F–Ir": "1.89 to 2.35"}, "to_the_nearest_other_copy_Å": "2.02 to 2.34", "mean_bader_charge_e": -0.43, "work_function_eV": 8.57, "largest_move_of_a_slab_atom_Å": 0.36, "the_last_copy_is_bonded": "F to 3 Ir", "the_last_copy's_wavenumbers_cm-1": "284 357 459", "structure_Å": "F 2.15 8.56 1.92; F 3.45 -0.09 2.02; F 6.70 1.36 1.28; F 4.83 1.93 1.96; F 0.07 8.87 1.42; F 0.72 6.67 2.03; F 8.60 1.24 1.96; F 2.67 2.31 1.86; F 3.08 6.38 1.79; F 1.55 0.64 1.14; F -0.71 5.12 1.47; F 6.55 3.78 1.80; F -4.08 8.01 1.89; F 4.41 8.40 1.80; F 4.17 4.18 1.79; F -3.15 5.76 1.93; F 8.86 3.48 1.95; F -0.25 1.09 2.07; F 1.82 4.48 1.90; F 0.29 3.06 1.31; F 5.42 6.16 1.79; F -1.58 7.21 1.32"}}], "denser_layers": "The search stopped once further copies bound over 3.5 eV more weakly than a lone one on PET-MAD. Beyond 18 in the cell further copies bind over 3.5 eV more weakly than a lone one in rev-vdW-DF2, so those rows are forced packings. A real layer may saturate well before that.", "lower_structures": ["In rev-vdW-DF2, with 22 in the cell, a start in which one of the slab's atoms left its site ended 13.72 eV a cell lower, so that layer is at best metastable."], "whether_the_methods_agree_on_further_copies": {"margin_eV": 0.05, "on_each_member's_sign": {"agree": 10, "disagree": 0}, "on_each_pair's_order": {"agree": 31, "disagree": 0, "too_close_to_tell": 14}}, "run_times": ["a search for a fragment's layers with the learned potential PET-MAD (118 atoms): 2,085 s on 16 vCPUs (AMD EPYC).", "anneals by molecular dynamics, and relaxations with a learned potential, and not DFT, 10 runs (97 to 118 atoms): 87 to 139 s each on one shared H100.", "relaxations with a learned potential, and not DFT, 10 runs (97 to 118 atoms): 1 s each on one shared H100.", "rev-vdW-DF2 relaxation of a slab in our DFT code, 39 runs (96 to 118 atoms): 46 to 926 s each on 16 vCPUs (AMD EPYC).", "rev-vdW-DF2 single point on a slab in our DFT code, with a search for lower electronic states, 12 runs (96 to 118 atoms): 30 to 538 s each on 16 vCPUs (AMD EPYC).", "r²SCAN+rVV10 single point on a slab in our DFT code, with a search for lower electronic states, 11 runs (96 to 118 atoms): 203 to 428 s each on 16 vCPUs (AMD EPYC).", "optB88-vdW single point on a slab in our DFT code, with a search for lower electronic states, 11 runs (96 to 118 atoms): 52 to 108 s each on 16 vCPUs (AMD EPYC).", "RPBE single point on a slab in our DFT code, with a search for lower electronic states, 11 runs (96 to 118 atoms): 39 to 62 s each on 16 vCPUs (AMD EPYC).", "rev-vdW-DF2 force constants of an adsorbate by finite differences in our DFT code, 10 runs (97 to 118 atoms): 112 to 191 s each on 16 vCPUs (AMD EPYC)."]}